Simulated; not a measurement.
{"material": "amorphous In₅₃Zn₄₇ oxide", "family": "amorphous oxide semiconductors", "design": {"base": "In", "second": "Zn", "second_percent": 47, "third": null, "third_percent": 0, "fourth": null, "fourth_percent": 0}, "nominal_atomic_percent": {"In": 23.4, "O": 55.85, "Zn": 20.75}, "method": "The learned potential PET-MAD-S 1.6 cooled 6 melts of about 102 atoms (starting temperature 3000 to 3300 K) at 65 to 650 K/ps, with its pressure corrected to DFT's, to 45% of their starting temperature, and then to 300 K in a few ps. r²SCAN+rVV10 then relaxed each glass's atoms and volume at 0 K. Springs kept the hot anions from pairing. So fast a quench leaves more disorder than a real glass has, and the composition may really crystallise or unmix. VASP then calculated the cells in r²SCAN+rVV10 at one k-point, without spin. A cell counts as relaxed if no force is over 0.15 eV/Å. A learned potential proposes how the ions follow a strain or a field, and directions in which it slides are pinned. That can leave one cell's modulus a fifth too high. The moduli are Voigt's averages, an upper bound. Neighbours are counted within 1.32 times the cation's usual distance to its three nearest anions, and their means are over the cations. The mean bond length averages each kind of bond's median. The formation energy is from the elements' crystals and molecules, whose runs had their own cutoff and k-meshes, with no correction. The electrons' responses are plain r²SCAN's. ε∞ is from our DFT code, by perturbation theory on a 3×3×3 mesh, with the cells as VASP had relaxed them. The ions' part of κ is VASP's, with Born charges from a finite field at one k-point. The spectrum is VASP's, of independent electrons on a 3×3×3 mesh, with the empty bands raised by HSE06's shift. Tauc's line is fitted where α is 30,000 to 200,000 per cm, and no gap is given where it ends well below the cells' lowest transitions. The index is at 633 nm, from our DFT code's ε∞, with that spectrum's dispersion.", "check_against_measurements": {"summary": "Against measurements on dense films and bulk glasses of oxides and oxynitrides, this method's mean error, and its root-mean-square error in a change, were: density 1% low and 5% (45 cases); Young's modulus 18% low and 21% (29 cases); index 1% high and 3% (34 cases); dielectric constant κ 3% low and 37% (76 cases); Tauc gap 13% low and 23% (31 cases, and 1 with no value). Over amorphous materials of all sorts, they were 1% high and 2% for 50 bond lengths, and 1% high and 13% for 53 coordination numbers. No formation energy or thermal conductivity was compared. Those cases had ε∞ from VASP's finite field at one k-point, so the index and κ with our DFT code's ε∞ haven't been compared with measurements.", "properties": {"density": {"bar": "met", "least_change_taken_as_resolved": "12%"}, "Young's modulus": {"bar": "missed, with an error in a change of 21% (23% among films), against a bar of 11% and 64% for predicting no change", "least_change_taken_as_resolved": "26%"}, "refractive index": {"bar": "missed, with an error in a change of 4.1% among films, against a bar of 3.5% and 19% for predicting no change", "least_change_taken_as_resolved": "7%"}, "dielectric constant κ": {"bar": "missed, with an error in a change of 37% (45% among films), against a bar of 15% and 90% for predicting no change", "least_change_taken_as_resolved": "57%"}, "mean bond length": {"bar": "missed, with an error in a change of 2.7% among films, against a bar of 2% and 22% for predicting no change", "least_change_taken_as_resolved": "4%"}, "mean coordination number": {"bar": "missed, with an error in a change of 13% (15% among films), against a bar of 10% and 69% for predicting no change", "least_change_taken_as_resolved": "17%"}}}, "density_g_per_cm3": {"mean": 6.404, "standard_error": 0.038, "cells": 6}, "youngs_modulus_gpa": {"mean": 102.878, "standard_error": 3.517, "cells": 6}, "refractive_index": {"mean": 2.229, "standard_error": 0.01, "cells": 4}, "static_dielectric_constant": {"mean": 15.701, "standard_error": 0.599, "cells": 4}, "mean_coordination": {"mean": 4.926, "standard_error": 0.036, "cells": 6}, "mean_bond_length_angstrom": {"mean": 2.088, "standard_error": 0.002, "cells": 6}, "formation_energy_ev_per_atom": {"mean": -1.672, "standard_error": 0.007, "cells": 6}, "reuss_lower_bound_on_youngs_modulus_gpa": 93.718, "neighbours": {"In": {"O": {"number": 5.465, "median_distance_angstrom": 2.154}}, "O": {"In": {"number": 2.294, "median_distance_angstrom": 2.154}, "Zn": {"number": 1.598, "median_distance_angstrom": 1.994}}, "Zn": {"O": {"number": 4.315, "median_distance_angstrom": 1.994}}}, "notes_on_the_results": {"remarks": ["1 of the 6 melts showed Bragg peaks at first, and ended amorphous only when cooled again, faster.", "HSE06's highest filled and lowest empty levels at Γ, which may be a defect's, lie 2.19, 2.03, 2.12, 1.85 eV apart in the cells. It puts the six levels on each side of the gap 1.16 eV further apart, on average, than r²SCAN does.", "No Tauc gap is given, since the fitted line ends below the cells' lowest transitions.", "The cells' own indices are 2.210, 2.238, 2.215, 2.254, and those cells' mean density is 6.421 g/cm³.", "These cells' mean spectrum absorbs at the index's wavelength (α is about 3,000 cm⁻¹), so that figure is the real part."]}, "run_times": ["melt and quench on the learned potential PET-MAD-S 1.6, 2 runs (102 atoms): 9,605 to 13,929 s each on 4 vCPUs (AMD EPYC).", "r²SCAN response to a field in our DFT code, 4 runs (102 to 104 atoms): 31 to 33 s each on one H100."]}